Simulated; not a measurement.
{"formula": "La2Ir4ZnGe3", "space_group": "P-4m2", "property": "relaxed structure and formation energy", "method": {"name": "r²SCAN", "program": "our DFT code", "known_error": "On alloys and other crystals with few anions or none in our tests, it missed measured formation enthalpies by 0.05 eV per atom and volumes by 1.5% on average. Its competing phases and elements may have used any of our builds. Put on one zero, their energies agreed within 0.13 meV per atom in nine of ten, but about one magnetic run in fifty ended in another state."}, "notes": ["A learned potential took the relaxation's first steps, and DFT finished it. No distortion of lower symmetry was looked for, except any that an order of spins or orbitals brings, so the crystal may be unstable against one.", "The values with spin–orbit coupling rest on a further run, with no atom moved. All the others leave it out. In our tests on six compounds, our DFT code and VASP differed by 0.01 eV per atom on average in the coupling's effect on the formation energy.", "The hull is built from a list of measured and predicted phases of these elements, in the same method. Most of those were relaxed by a learned potential and then loosely by DFT, which in a few left the potential's cell as it was.", "In our tests the cohesive energies of 22 transition metals missed by 0.4 eV per atom on average, and a compound carries its elements' errors in proportion.", "The states at the Fermi level are averaged over about 0.1 eV.", "A label such as Ir1 counts that element's sites, in the structure's order.", "The formation energy is relative to double hcp La, fcc Ir, hcp Zn and diamond Ge.", "Our list of phases has no other structure of this formula, so none was compared."], "structure": {"cell": {"a": 4.241, "c": 10.352}, "sites": [["La", "2g", 0, 0.5, 0.2542], ["Ir", "1a", 0, 0, 0], ["Ir", "1b", 0.5, 0.5, 0], ["Ir", "2g", 0, 0.5, 0.6333], ["Zn", "1c", 0.5, 0.5, 0.5], ["Ge", "1d", 0, 0, 0.5], ["Ge", "2g", 0, 0.5, 0.8722]], "relaxed_in": "r²SCAN", "before_relaxation": {"source": "a calculated one from the Alexandria database", "space_group": "P-4m2", "cell": {"a": 4.26, "c": 10.47}, "sites": [["La", "2g", 0, 0.5, 0.2536], ["Ir", "1a", 0, 0, 0], ["Ir", "1b", 0.5, 0.5, 0], ["Ir", "2g", 0, 0.5, 0.6346], ["Zn", "1c", 0.5, 0.5, 0.5], ["Ge", "1d", 0, 0, 0.5], ["Ge", "2g", 0, 0.5, 0.8719]]}}, "values": {"formation_energy_eV_per_atom": -0.819, "energy_above_hull_meV_per_atom": 0, "cohesive_energy_eV_per_atom": 5.77, "band_gap_eV": 0.0, "states_at_fermi_level_per_eV_per_atom": 0.61, "unenhanced_sommerfeld_coefficient_mJ_per_K2_per_mol_of_atoms": 1.43, "density_g_per_cm3": 11.86, "volume_Å3_per_atom": 18.62, "magnetic_order": "none", "formation_energy_with_spin_orbit_eV_per_atom": -0.806, "band_gap_with_spin_orbit_eV": 0.0, "states_at_fermi_level_with_spin_orbit_per_eV_per_atom": 0.59, "dimensions_of_bonding": 3, "is_polar": false, "nearest_neighbours_Å": {"Ir–Ge": 2.47, "Ir–Zn": 2.53, "La–Ir": 3.22}, "neighbours": {"La": "8 Ir (4 at 3.22 and 4 at 3.38 Å), 6 Ge (4 at 3.27 and 2 at 3.31 Å) and 2 Zn at 3.31 Å [1 more Ge at 3.95 Å]", "Ir1 and Ir2": "4 Ge at 2.50 Å, 4 Ir at 3.00 Å and 4 La at 3.38 Å", "Ir3": "3 Ge (1 at 2.47 and 2 at 2.53 Å), 2 Zn at 2.53 Å and 4 La at 3.22 Å", "Zn": "4 Ir at 2.53 Å, 4 Ge at 3.00 Å and 4 La at 3.31 Å [distorted cuboctahedron]", "Ge1": "4 Ir at 2.53 Å, 4 Zn at 3.00 Å and 4 La at 3.31 Å [distorted cuboctahedron]", "Ge2": "5 Ir (1 at 2.47 and 4 at 2.50 Å) and 4 La at 3.27 Å"}, "shortest_distances_of_other_pairs_Å": {"Ge–Ge": 4.0}, "lowest_mixture_of_other_formulas": [{"formula": "LaIr2Ge2", "space_group": "P4/nmm", "share_of_atoms": 0.667, "formation_energy_eV_per_atom": -0.869, "structure_is_from": "the Materials Project"}, {"formula": "LaIr2Zn3", "space_group": "P6/mmm", "share_of_atoms": 0.2, "formation_energy_eV_per_atom": -0.569, "structure_is_from": "Alexandria"}, {"formula": "LaIr2Ge", "space_group": "I4_1/amd", "share_of_atoms": 0.133, "formation_energy_eV_per_atom": -0.871, "structure_is_by_analogy": true}], "energy_above_that_mixture_meV_per_atom": -9}, "notes_on_the_results": {"notes": ["The relaxed crystal is itself among the listed phases, one from Alexandria.", "No lower state came from starting with parallel or opposed spins."]}, "run_times": {"relaxation_and_ground_state": ["The learned potential PET-MAD, first guess at the structure, which DFT may not use (10 atoms): 16 s on 4 vCPUs (AMD EPYC).", "Our DFT code, r²SCAN single point, 9 runs (10 atoms): from 10 s (196 k-points, light settings) to 32 s (196 k-points, spin-polarised, light settings) on 4 vCPUs (AMD EPYC), summing to 3.0 min.", "Our DFT code, r²SCAN single point, 3 runs (20 atoms, spin-polarised, light settings): from 18 s (98 k-points) to 34 s (108 k-points) on 16 vCPUs (AMD EPYC), summing to 72 s.", "Our DFT code, r²SCAN relaxation (10 atoms, 196 k-points, 5 steps): 18 s on 4 vCPUs (AMD EPYC).", "Our DFT code, r²SCAN relaxation (10 atoms, 486 k-points, 5 steps): 17 s on 16 vCPUs (AMD EPYC).", "Our DFT code, r²SCAN single point with band energies (10 atoms, 256 k-points, bands at 126 k-points): 13 s on 16 vCPUs (AMD EPYC).", "Our DFT code, r²SCAN single point with density of states (10 atoms, 147 k-points, 1,176-point k-mesh for the density of states): 30 s on 4 vCPUs (AMD EPYC).", "Our DFT code, r²SCAN+SOC single point with density of states (10 atoms, 147 k-points, 1,176-point k-mesh for the density of states): 40 s on 16 vCPUs (AMD EPYC).", "Together these used 54 vCPU-minutes."]}}